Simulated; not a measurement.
{"material": "amorphous Hf₀.₆Nb₀.₄O₁.₆N₀.₄ on GaN", "family": "amorphous insulators on GaN and silicon carbide", "design": {"channel": "GaN", "host": "Hf", "guest": "Nb", "share": 0.4, "nitrogen": 0.2}, "what": "one periodic stack of amorphous Hf₀.₆Nb₀.₄O₁.₆N₀.₄ and GaN(0001), with two interfaces", "formula": "Ga120Hf21Nb14H18N136O62", "method": "Quenched from the melt with the learned potential PET-MAD, and partly relaxed in r²SCAN with the channel's inner planes held. The barriers use this stack's line-up, HSE06 edges for the channel, and dielectric-dependent PBE0 edges for the vibrating glass. The channel is two mirrored halves, whose backs are capped with hydrogen and face each other across a gap.", "check_against_measurements": {"summary": "Barriers for holes were compared with 18 photoemission values from three groups, mostly of simple oxides on GaN. A change of insulator within one group's values was 0.63 eV off, against 1.03 eV for predicting no change, but among the metal oxides alone it was hardly better than predicting no change. Barriers for electrons failed the same check (1.6 eV off, no better than no change), and oxynitrides, the interface's own dipole and the other properties are unchecked.", "properties": {"barrier for holes": {"bar": "missed, with an error in a change of 0.63 eV, where 0.5 was allowed and predicting no change gives 1.03", "least_change_taken_as_resolved": "0.65 eV"}}, "failed": {"barrier for electrons": "an error in a change of 1.63 eV, against a bar of 0.50 and 1.60 for predicting no change"}}, "known_limit": "Against 12 measured cases on GaN and SiC, ten of this method's conduction edges were within about 0.8 eV, as often high as low. MgO's was about 3 eV too low, and that of an oxide of Al and Ti 1.5 eV too high. So a change in the barrier for electrons between insulators was no better than predicting none.", "caveats": ["By our own rule, a cell is partly crystallised if its cations' strongest Bragg peak is over half a perfect crystal's. Glassy ones have 0.15 to 0.4 of it, and some lie between.", "The hybrid's gaps of these glasses can miss those of real films by about 2 eV either way. Silica's is 9.9 eV against a measured 8.9 (Afanas'ev and Stesmans, 2000), and MgO's barriers on GaN are 2.3 eV for holes and 0.1 for electrons, against a measured 1.2 and 2.8 (Supardan and colleagues, 2019)."], "against_photoemission": "This very pair wasn't compared. In the check's HfO₂ on GaN, the barrier for holes is 0.31 eV above the median of 2 series of measurements (whose values span 1.3 eV). Nitrogen moves the valence edge, and this design may miss by another amount.", "quench_ps": 13.8, "partly_crystallised": false, "strongest_bragg_peak_of_the_cations": 0.229, "barriers_ev": {"electrons": 0.73, "holes": 0.004}, "r2scan_gap_at_one_k_point_ev": 1.985, "largest_force_left_ev_angstrom": 0.092, "structure_from_learned_potential": {"lattice_angstrom": [[9.567, 5.524, 0.0], [-9.567, 5.524, 0.0], [0.0, 0.0, 44.373]], "sites_fractional": [["Ga", 0.9998, 0.4941, 0.6324], ["Ga", 0.1648, 0.8349, 0.6305], ["Ga", 1.0, 0.0016, 0.6312], ["Ga", 0.166, 0.331, 0.6317], ["Ga", 0.329, 0.6666, 0.6298], ["Ga", 0.331, 0.1675, 0.6332], ["Ga", 0.4916, 0.4996, 0.6339], ["Ga", 0.6635, 0.8368, 0.6346], ["Ga", 0.5007, 0.0008, 0.6329], ["Ga", 0.6611, 0.3309, 0.6327], ["Ga", 0.8312, 0.6663, 0.6248], ["Ga", 0.8296, 0.1672, 0.631], ["N", 0.16, 0.6649, 0.6172], ["N", 0.3331, 0.0009, 0.618], ["N", 0.1663, 0.1654, 0.6169], ["N", 0.3294, 0.4998, 0.6169], ["N", 0.4992, 0.8339, 0.6176], ["N", 0.497, 0.3367, 0.6185], ["N", 0.6629, 0.6676, 0.6199], ["N", 0.8304, 0.9982, 0.6187], ["N", 0.6653, 0.169, 0.6169], ["N", 0.8321, 0.498, 0.6193], ["N", 0.997, 0.833, 0.6164], ["N", 0.9986, 0.3308, 0.6172], ["Ga", 0.1658, 0.6663, 0.5734], ["Ga", 0.3343, 0.001, 0.574], ["Ga", 0.1675, 0.167, 0.5735], ["Ga", 0.3326, 0.4995, 0.5734], ["Ga", 0.5003, 0.8342, 0.5738], ["Ga", 0.4991, 0.3336, 0.5743], ["Ga", 0.6637, 0.6668, 0.5737], ["Ga", 0.8327, 0.9995, 0.5741], ["Ga", 0.6663, 0.1667, 0.5735], ["Ga", 0.8332, 0.4976, 0.5733], ["Ga", 0.0013, 0.8349, 0.5724], ["Ga", 0.0003, 0.3328, 0.5735], ["N", 0.0, 0.5, 0.5594], ["N", 0.1667, 0.8333, 0.5594], ["N", 0.0, 0.0, 0.5594], ["N", 0.1667, 0.3333, 0.5594], ["N", 0.3333, 0.6667, 0.5594], ["N", 0.3333, 0.1667, 0.5594], ["N", 0.5, 0.5, 0.5594], ["N", 0.6667, 0.8333, 0.5594], ["N", 0.5, 0.0, 0.5594], ["N", 0.6667, 0.3333, 0.5594], ["N", 0.8333, 0.6667, 0.5594], ["N", 0.8333, 0.1667, 0.5594], ["Ga", 0.0, 0.5, 0.5153], ["Ga", 0.1667, 0.8333, 0.5153], ["Ga", 0.0, 0.0, 0.5153], ["Ga", 0.1667, 0.3333, 0.5153], ["Ga", 0.3333, 0.6667, 0.5153], ["Ga", 0.3333, 0.1667, 0.5153], ["Ga", 0.5, 0.5, 0.5153], ["Ga", 0.6667, 0.8333, 0.5153], ["Ga", 0.5, 0.0, 0.5153], ["Ga", 0.6667, 0.3333, 0.5153], ["Ga", 0.8333, 0.6667, 0.5153], ["Ga", 0.8333, 0.1667, 0.5153], ["N", 0.1667, 0.6667, 0.5008], ["N", 0.3333, 1.0, 0.5008], ["N", 0.1667, 0.1667, 0.5008], ["N", 0.3333, 0.5, 0.5008], ["N", 0.5, 0.8333, 0.5008], ["N", 0.5, 0.3333, 0.5008], ["N", 0.6667, 0.6667, 0.5008], ["N", 0.8333, 1.0, 0.5008], ["N", 0.6667, 0.1667, 0.5008], ["N", 0.8333, 0.5, 0.5008], ["N", 0.0, 0.8333, 0.5008], ["N", 1.0, 0.3333, 0.5008], ["Ga", 0.1667, 0.6667, 0.4567], ["Ga", 0.3333, 1.0, 0.4567], ["Ga", 0.1667, 0.1667, 0.4567], ["Ga", 0.3333, 0.5, 0.4567], ["Ga", 0.5, 0.8333, 0.4567], ["Ga", 0.5, 0.3333, 0.4567], ["Ga", 0.6667, 0.6667, 0.4567], ["Ga", 0.8333, 1.0, 0.4567], ["Ga", 0.6667, 0.1667, 0.4567], ["Ga", 0.8333, 0.5, 0.4567], ["Ga", 0.0, 0.8333, 0.4567], ["Ga", 1.0, 0.3333, 0.4567], ["N", 0.0, 0.5, 0.4423], ["N", 0.1667, 0.8333, 0.4423], ["N", 0.0, 0.0, 0.4423], ["N", 0.1667, 0.3333, 0.4423], ["N", 0.3333, 0.6667, 0.4423], ["N", 0.3333, 0.1667, 0.4423], ["N", 0.5, 0.5, 0.4423], ["N", 0.6667, 0.8333, 0.4423], ["N", 0.5, 0.0, 0.4423], ["N", 0.6667, 0.3333, 0.4423], ["N", 0.8333, 0.6667, 0.4423], ["N", 0.8333, 0.1667, 0.4423], ["Ga", 0.0, 0.5, 0.3982], ["Ga", 0.1667, 0.8333, 0.3982], ["Ga", 0.0, 0.0, 0.3982], ["Ga", 0.1667, 0.3333, 0.3982], ["Ga", 0.3333, 0.6667, 0.3982], ["Ga", 0.3333, 0.1667, 0.3982], ["Ga", 0.5, 0.5, 0.3982], ["Ga", 0.6667, 0.8333, 0.3982], ["Ga", 0.5, 0.0, 0.3982], ["Ga", 0.6667, 0.3333, 0.3982], ["Ga", 0.8333, 0.6667, 0.3982], ["Ga", 0.8333, 0.1667, 0.3982], ["N", 0.1667, 0.6667, 0.3838], ["N", 0.3333, 1.0, 0.3838], ["N", 0.1667, 0.1667, 0.3838], ["N", 0.3333, 0.5, 0.3838], ["N", 0.5, 0.8333, 0.3838], ["N", 0.5, 0.3333, 0.3838], ["N", 0.6667, 0.6667, 0.3838], ["N", 0.8333, 1.0, 0.3838], ["N", 0.6667, 0.1667, 0.3838], ["N", 0.8333, 0.5, 0.3838], ["N", 0.0, 0.8333, 0.3838], ["N", 1.0, 0.3333, 0.3838], ["H", 0.3333, 1.0, 0.3608], ["H", 0.1667, 0.1667, 0.3608], ["H", 0.3333, 0.5, 0.3608], ["H", 0.5, 0.8333, 0.3608], ["H", 0.6667, 0.6667, 0.3608], ["H", 0.6667, 0.1667, 0.3608], ["H", 0.8333, 0.5, 0.3608], ["H", 0.0, 0.8333, 0.3608], ["H", 1.0, 0.3333, 0.3608], ["Ga", 0.9974, 0.4966, 0.0005], ["Ga", 0.168, 0.8323, 0.9981], ["Ga", 0.9971, 0.9945, 0.9999], ["Ga", 0.1581, 0.3249, 0.9995], ["Ga", 0.3309, 0.6636, 0.0004], ["Ga", 0.3337, 0.1643, 0.0008], ["Ga", 0.4991, 0.4979, 0.0015], ["Ga", 0.6674, 0.8311, 0.0033], ["Ga", 0.5034, 0.9983, 0.9985], ["Ga", 0.666, 0.3303, 0.9993], ["Ga", 0.8334, 0.6626, 0.9983], ["Ga", 0.8312, 0.1669, 0.0022], ["N", 0.1634, 0.6649, 0.0141], ["N", 0.3351, 0.9972, 0.0135], ["N", 0.1645, 0.1616, 0.014], ["N", 0.3282, 0.4927, 0.0142], ["N", 0.4986, 0.8307, 0.0151], ["N", 0.5012, 0.332, 0.0146], ["N", 0.6672, 0.6606, 0.0156], ["N", 0.8362, 0.0023, 0.0154], ["N", 0.6645, 0.1656, 0.0148], ["N", 0.8304, 0.4967, 0.0144], ["N", 0.9989, 0.83, 0.0134], ["N", 0.9988, 0.3325, 0.0153], ["Ga", 0.1661, 0.6668, 0.0582], ["Ga", 0.3337, 0.9991, 0.0579], ["Ga", 0.1664, 0.1662, 0.0583], ["Ga", 0.3326, 0.499, 0.0584], ["Ga", 0.4996, 0.8333, 0.0587], ["Ga", 0.5009, 0.3334, 0.0585], ["Ga", 0.6672, 0.6653, 0.0589], ["Ga", 0.8345, 0.0007, 0.0591], ["Ga", 0.6659, 0.1666, 0.0586], ["Ga", 0.8326, 0.4996, 0.0582], ["Ga", 0.9998, 0.8326, 0.0579], ["Ga", 0.0004, 0.3338, 0.0589], ["N", 0.0, 0.5, 0.073], ["N", 0.1667, 0.8333, 0.073], ["N", 0.0, 0.0, 0.073], ["N", 0.1667, 0.3333, 0.073], ["N", 0.3333, 0.6667, 0.073], ["N", 0.3333, 0.1667, 0.073], ["N", 0.5, 0.5, 0.073], ["N", 0.6667, 0.8333, 0.073], ["N", 0.5, 0.0, 0.073], ["N", 0.6667, 0.3333, 0.073], ["N", 0.8333, 0.6667, 0.073], ["N", 0.8333, 0.1667, 0.073], ["Ga", 0.0, 0.5, 0.1171], ["Ga", 0.1667, 0.8333, 0.1171], ["Ga", 0.0, 0.0, 0.1171], ["Ga", 0.1667, 0.3333, 0.1171], ["Ga", 0.3333, 0.6667, 0.1171], ["Ga", 0.3333, 0.1667, 0.1171], ["Ga", 0.5, 0.5, 0.1171], ["Ga", 0.6667, 0.8333, 0.1171], ["Ga", 0.5, 0.0, 0.1171], ["Ga", 0.6667, 0.3333, 0.1171], ["Ga", 0.8333, 0.6667, 0.1171], ["Ga", 0.8333, 0.1667, 0.1171], ["N", 0.1667, 0.6667, 0.1315], ["N", 0.3333, 1.0, 0.1315], ["N", 0.1667, 0.1667, 0.1315], ["N", 0.3333, 0.5, 0.1315], ["N", 0.5, 0.8333, 0.1315], ["N", 0.5, 0.3333, 0.1315], ["N", 0.6667, 0.6667, 0.1315], ["N", 0.8333, 1.0, 0.1315], ["N", 0.6667, 0.1667, 0.1315], ["N", 0.8333, 0.5, 0.1315], ["N", 0.0, 0.8333, 0.1315], ["N", 1.0, 0.3333, 0.1315], ["Ga", 0.1667, 0.6667, 0.1756], ["Ga", 0.3333, 1.0, 0.1756], ["Ga", 0.1667, 0.1667, 0.1756], ["Ga", 0.3333, 0.5, 0.1756], ["Ga", 0.5, 0.8333, 0.1756], ["Ga", 0.5, 0.3333, 0.1756], ["Ga", 0.6667, 0.6667, 0.1756], ["Ga", 0.8333, 1.0, 0.1756], ["Ga", 0.6667, 0.1667, 0.1756], ["Ga", 0.8333, 0.5, 0.1756], ["Ga", 0.0, 0.8333, 0.1756], ["Ga", 1.0, 0.3333, 0.1756], ["N", 0.0, 0.5, 0.19], ["N", 0.1667, 0.8333, 0.19], ["N", 0.0, 0.0, 0.19], ["N", 0.1667, 0.3333, 0.19], ["N", 0.3333, 0.6667, 0.19], ["N", 0.3333, 0.1667, 0.19], ["N", 0.5, 0.5, 0.19], ["N", 0.6667, 0.8333, 0.19], ["N", 0.5, 0.0, 0.19], ["N", 0.6667, 0.3333, 0.19], ["N", 0.8333, 0.6667, 0.19], ["N", 0.8333, 0.1667, 0.19], ["Ga", 0.0, 0.5, 0.2341], ["Ga", 0.1667, 0.8333, 0.2341], ["Ga", 0.0, 0.0, 0.2341], ["Ga", 0.1667, 0.3333, 0.2341], ["Ga", 0.3333, 0.6667, 0.2341], ["Ga", 0.3333, 0.1667, 0.2341], ["Ga", 0.5, 0.5, 0.2341], ["Ga", 0.6667, 0.8333, 0.2341], ["Ga", 0.5, 0.0, 0.2341], ["Ga", 0.6667, 0.3333, 0.2341], ["Ga", 0.8333, 0.6667, 0.2341], ["Ga", 0.8333, 0.1667, 0.2341], ["N", 0.1667, 0.6667, 0.2485], ["N", 0.3333, 1.0, 0.2485], ["N", 0.1667, 0.1667, 0.2485], ["N", 0.3333, 0.5, 0.2485], ["N", 0.5, 0.8333, 0.2485], ["N", 0.5, 0.3333, 0.2485], ["N", 0.6667, 0.6667, 0.2485], ["N", 0.8333, 1.0, 0.2485], ["N", 0.6667, 0.1667, 0.2485], ["N", 0.8333, 0.5, 0.2485], ["N", 0.0, 0.8333, 0.2485], ["N", 1.0, 0.3333, 0.2485], ["H", 0.3333, 1.0, 0.2715], ["H", 0.1667, 0.1667, 0.2715], ["H", 0.3333, 0.5, 0.2715], ["H", 0.5, 0.8333, 0.2715], ["H", 0.6667, 0.6667, 0.2715], ["H", 0.6667, 0.1667, 0.2715], ["H", 0.8333, 0.5, 0.2715], ["H", 0.0, 0.8333, 0.2715], ["H", 1.0, 0.3333, 0.2715], ["Hf", 0.7592, 0.9649, 0.8097], ["O", 0.0826, 0.5313, 0.7831], ["O", 0.8665, 0.1174, 0.8468], ["O", 0.1631, 0.315, 0.6728], ["O", 0.2942, 0.7861, 0.894], ["Hf", 0.5862, 0.6193, 0.768], ["Hf", 0.2275, 0.3415, 0.8741], ["O", 0.0057, 0.6345, 0.9083], ["O", 0.1668, 0.855, 0.7772], ["O", 0.2107, 0.1444, 0.778], ["O", 0.4244, 0.217, 0.8133], ["O", 0.8327, 0.8779, 0.8474], ["Nb", 0.4865, 0.298, 0.9296], ["O", 0.0746, 0.1671, 0.8985], ["O", 0.0591, 0.8883, 0.8314], ["O", 0.332, 0.7463, 0.781], ["Nb", 0.9185, 0.3198, 0.7779], ["O", 0.6474, 0.1743, 0.8524], ["O", 0.8965, 0.1051, 0.7244], ["O", 0.0345, 0.9316, 0.7338], ["O", 0.9349, 0.6613, 0.7961], ["O", 0.713, 0.3318, 0.7755], ["O", 0.6382, 0.3239, 0.6739], ["O", 0.4953, 0.5024, 0.9581], ["N", 0.1822, 0.1833, 0.841], ["Hf", 0.4634, 0.6928, 0.6999], ["O", 0.3661, 0.5292, 0.7941], ["O", 0.5597, 0.9748, 0.8989], ["O", 0.9545, 0.4718, 0.9595], ["N", 0.5809, 0.8833, 0.8446], ["O", 0.5485, 0.8621, 0.7294], ["Hf", 0.4175, 0.8193, 0.9312], ["Nb", 0.1604, 0.6112, 0.8762], ["Hf", 0.0003, 0.3, 0.7007], ["O", 0.315, 0.9095, 0.8313], ["Hf", 0.0234, 0.8276, 0.9291], ["O", 0.1441, 0.826, 0.6721], ["Nb", 0.9786, 0.1423, 0.9366], ["O", 0.0576, 0.3968, 0.8709], ["N", 0.8416, 0.6509, 0.9543], ["Hf", 0.4781, 0.668, 0.8304], ["N", 0.3335, 0.168, 0.6767], ["Hf", 0.1358, 0.6675, 0.6954], ["N", 0.7848, 0.5618, 0.855], ["N", 0.4421, 0.5564, 0.7335], ["Hf", 0.6952, 0.8898, 0.8853], ["O", 0.3556, 0.3396, 0.9081], ["O", 0.6639, 0.321, 0.9555], ["Hf", 0.2443, 0.022, 0.8074], ["Hf", 0.1622, 0.7094, 0.8074], ["Hf", 0.2481, 0.5397, 0.7601], ["N", 0.3215, 0.6518, 0.9585], ["Hf", 0.3092, 0.4799, 0.9401], ["O", 0.8347, 0.1721, 0.6727], ["Nb", 0.8471, 0.2682, 0.8582], ["O", 0.504, 0.4138, 0.7797], ["O", 0.429, 0.0538, 0.7781], ["N", 0.9115, 0.9559, 0.7846], ["O", 0.7063, 0.8217, 0.9647], ["N", 0.1297, 0.31, 0.9558], ["Hf", 0.3182, 0.325, 0.8075], ["O", 0.0606, 0.6466, 0.8485], ["Hf", 0.3349, 0.3623, 0.706], ["O", 0.0012, 0.997, 0.9557], ["Nb", 0.5317, 0.2569, 0.7704], ["O", 0.9169, 0.3517, 0.7361], ["Nb", 0.8502, 0.4939, 0.9304], ["O", 0.7652, 0.6797, 0.7486], ["O", 0.8885, 0.3594, 0.8228], ["O", 0.1763, 0.1727, 0.7207], ["O", 0.1863, 0.4186, 0.7221], ["O", 0.7842, 0.1269, 0.7855], ["Nb", 0.9616, 0.7525, 0.7543], ["O", 0.6453, 0.8418, 0.677], ["N", 0.8096, 0.0843, 0.9091], ["O", 0.5933, 0.7888, 0.7905], ["O", 0.2842, 0.642, 0.8417], ["O", 0.1699, 0.8471, 0.9567], ["N", 0.5371, 0.0015, 0.9563], ["O", 0.3145, 0.6752, 0.671], ["O", 0.6701, 0.6411, 0.8132], ["Nb", 0.0243, 0.0992, 0.7588], ["N", 0.5344, 0.0309, 0.6745], ["Nb", 0.6781, 0.1351, 0.9286], ["O", 0.4729, 0.2833, 0.7293], ["Hf", 0.0354, 0.0123, 0.8635], ["O", 0.8284, 0.8252, 0.9075], ["N", 0.0787, 0.2919, 0.7765], ["Nb", 0.5045, 0.1666, 0.6952], ["O", 0.5915, 0.115, 0.7295], ["O", 0.3638, 0.1955, 0.9601], ["N", 0.0029, 0.658, 0.7276], ["O", 0.5144, 0.1746, 0.9081], ["O", 0.1128, 0.9394, 0.8935], ["Hf", 0.6878, 0.0258, 0.7033], ["Hf", 0.4843, 0.9859, 0.8579], ["O", 0.0158, 0.4804, 0.6747], ["Nb", 0.6029, 0.5074, 0.8687], ["N", 0.644, 0.4843, 0.9101], ["Hf", 0.6812, 0.6824, 0.936], ["O", 0.2851, 0.6957, 0.726], ["O", 0.8343, 0.1732, 0.9601], ["O", 0.4622, 0.5171, 0.6747], ["O", 0.5497, 0.7543, 0.9166], ["N", 0.4115, 0.447, 0.8469], ["O", 0.2746, 0.5266, 0.8991], ["Hf", 0.3981, 0.9031, 0.7485], ["O", 0.6017, 0.6752, 0.8691], ["Nb", 0.8537, 0.7109, 0.8284], ["Nb", 0.1654, 0.014, 0.6985], ["O", 0.3066, 0.9703, 0.7182], ["O", 0.0259, 0.988, 0.6715], ["O", 0.8057, 0.3305, 0.9036]]}, "structure_after_r2scan": {"lattice_angstrom": [[9.567, 5.524, 0.0], [-9.567, 5.524, 0.0], [0.0, 0.0, 44.373]], "sites_fractional": [["Ga", 0.0023, 0.4957, 0.6329], ["Ga", 0.1675, 0.8356, 0.6306], ["Ga", 0.0022, 0.0017, 0.6319], ["Ga", 0.1674, 0.3313, 0.632], ["Ga", 0.3317, 0.6673, 0.63], ["Ga", 0.3322, 0.1676, 0.6339], ["Ga", 0.4933, 0.5, 0.634], ["Ga", 0.6655, 0.8373, 0.6347], ["Ga", 0.5029, 0.0018, 0.6335], ["Ga", 0.6625, 0.331, 0.6328], ["Ga", 0.8332, 0.6671, 0.6255], ["Ga", 0.832, 0.1687, 0.6314], ["N", 0.1624, 0.6656, 0.6172], ["N", 0.3353, 0.0019, 0.618], ["N", 0.1677, 0.1655, 0.6171], ["N", 0.331, 0.5, 0.6169], ["N", 0.5016, 0.8349, 0.6176], ["N", 0.4985, 0.337, 0.6185], ["N", 0.6648, 0.6681, 0.6197], ["N", 0.833, 0.9994, 0.6189], ["N", 0.6676, 0.1698, 0.6169], ["N", 0.8339, 0.4986, 0.6193], ["N", 0.9989, 0.8333, 0.6166], ["N", 0.0006, 0.3323, 0.6173], ["Ga", 0.166, 0.6663, 0.5736], ["Ga", 0.3348, 0.0013, 0.5742], ["Ga", 0.1677, 0.167, 0.5738], ["Ga", 0.3326, 0.4994, 0.5737], ["Ga", 0.5006, 0.8345, 0.574], ["Ga", 0.499, 0.3335, 0.5746], ["Ga", 0.664, 0.6669, 0.574], ["Ga", 0.8331, 0.9998, 0.5744], ["Ga", 0.6664, 0.1666, 0.5738], ["Ga", 0.8334, 0.4977, 0.5737], ["Ga", 0.0014, 0.835, 0.5727], ["Ga", 0.0005, 0.333, 0.5738], ["N", 0.0, 0.5, 0.5594], ["N", 0.1667, 0.8333, 0.5594], ["N", 0.0, 0.0, 0.5594], ["N", 0.1667, 0.3333, 0.5594], ["N", 0.3333, 0.6667, 0.5594], ["N", 0.3333, 0.1667, 0.5594], ["N", 0.5, 0.5, 0.5594], ["N", 0.6667, 0.8333, 0.5594], ["N", 0.5, 0.0, 0.5594], ["N", 0.6667, 0.3333, 0.5594], ["N", 0.8333, 0.6667, 0.5594], ["N", 0.8333, 0.1667, 0.5594], ["Ga", 0.0, 0.5, 0.5153], ["Ga", 0.1667, 0.8333, 0.5153], ["Ga", 0.0, 0.0, 0.5153], ["Ga", 0.1667, 0.3333, 0.5153], ["Ga", 0.3333, 0.6667, 0.5153], ["Ga", 0.3333, 0.1667, 0.5153], ["Ga", 0.5, 0.5, 0.5153], ["Ga", 0.6667, 0.8333, 0.5153], ["Ga", 0.5, 0.0, 0.5153], ["Ga", 0.6667, 0.3333, 0.5153], ["Ga", 0.8333, 0.6667, 0.5153], ["Ga", 0.8333, 0.1667, 0.5153], ["N", 0.1667, 0.6667, 0.5008], ["N", 0.3333, 1.0, 0.5008], ["N", 0.1667, 0.1667, 0.5008], ["N", 0.3333, 0.5, 0.5008], ["N", 0.5, 0.8333, 0.5008], ["N", 0.5, 0.3333, 0.5008], ["N", 0.6667, 0.6667, 0.5008], ["N", 0.8333, 1.0, 0.5008], ["N", 0.6667, 0.1667, 0.5008], ["N", 0.8333, 0.5, 0.5008], ["N", 0.0, 0.8333, 0.5008], ["N", 1.0, 0.3333, 0.5008], ["Ga", 0.1667, 0.6667, 0.4567], ["Ga", 0.3333, 1.0, 0.4567], ["Ga", 0.1667, 0.1667, 0.4567], ["Ga", 0.3333, 0.5, 0.4567], ["Ga", 0.5, 0.8333, 0.4567], ["Ga", 0.5, 0.3333, 0.4567], ["Ga", 0.6667, 0.6667, 0.4567], ["Ga", 0.8333, 1.0, 0.4567], ["Ga", 0.6667, 0.1667, 0.4567], ["Ga", 0.8333, 0.5, 0.4567], ["Ga", 0.0, 0.8333, 0.4567], ["Ga", 1.0, 0.3333, 0.4567], ["N", 0.0, 0.5, 0.4423], ["N", 0.1667, 0.8333, 0.4423], ["N", 0.0, 0.0, 0.4423], ["N", 0.1667, 0.3333, 0.4423], ["N", 0.3333, 0.6667, 0.4423], ["N", 0.3333, 0.1667, 0.4423], ["N", 0.5, 0.5, 0.4423], ["N", 0.6667, 0.8333, 0.4423], ["N", 0.5, 0.0, 0.4423], ["N", 0.6667, 0.3333, 0.4423], ["N", 0.8333, 0.6667, 0.4423], ["N", 0.8333, 0.1667, 0.4423], ["Ga", 0.0, 0.5, 0.3982], ["Ga", 0.1667, 0.8333, 0.3982], ["Ga", 0.0, 0.0, 0.3982], ["Ga", 0.1667, 0.3333, 0.3982], ["Ga", 0.3333, 0.6667, 0.3982], ["Ga", 0.3333, 0.1667, 0.3982], ["Ga", 0.5, 0.5, 0.3982], ["Ga", 0.6667, 0.8333, 0.3982], ["Ga", 0.5, 0.0, 0.3982], ["Ga", 0.6667, 0.3333, 0.3982], ["Ga", 0.8333, 0.6667, 0.3982], ["Ga", 0.8333, 0.1667, 0.3982], ["N", 0.1667, 0.6667, 0.3838], ["N", 0.3333, 1.0, 0.3838], ["N", 0.1667, 0.1667, 0.3838], ["N", 0.3333, 0.5, 0.3838], ["N", 0.5, 0.8333, 0.3838], ["N", 0.5, 0.3333, 0.3838], ["N", 0.6667, 0.6667, 0.3838], ["N", 0.8333, 1.0, 0.3838], ["N", 0.6667, 0.1667, 0.3838], ["N", 0.8333, 0.5, 0.3838], ["N", 0.0, 0.8333, 0.3838], ["N", 1.0, 0.3333, 0.3838], ["H", 0.3333, 1.0, 0.3608], ["H", 0.1667, 0.1667, 0.3608], ["H", 0.3333, 0.5, 0.3608], ["H", 0.5, 0.8333, 0.3608], ["H", 0.6667, 0.6667, 0.3608], ["H", 0.6667, 0.1667, 0.3608], ["H", 0.8333, 0.5, 0.3608], ["H", 0.0, 0.8333, 0.3608], ["H", 1.0, 0.3333, 0.3608], ["Ga", 0.9991, 0.4991, 0.0004], ["Ga", 0.1698, 0.8356, 0.9982], ["Ga", 0.9994, 0.9979, 0.0], ["Ga", 0.1606, 0.3281, 0.9994], ["Ga", 0.3328, 0.667, 0.0002], ["Ga", 0.3361, 0.1673, 0.0007], ["Ga", 0.5021, 0.501, 0.0016], ["Ga", 0.6691, 0.8334, 0.0034], ["Ga", 0.5055, 0.0009, 0.9984], ["Ga", 0.6682, 0.3332, 0.9993], ["Ga", 0.8362, 0.6657, 0.9983], ["Ga", 0.8333, 0.169, 0.0021], ["N", 0.1648, 0.6674, 0.014], ["N", 0.3375, 0.0003, 0.0136], ["N", 0.1669, 0.1645, 0.014], ["N", 0.3308, 0.4956, 0.0141], ["N", 0.5006, 0.8335, 0.0151], ["N", 0.5036, 0.3347, 0.0146], ["N", 0.6697, 0.6634, 0.0156], ["N", 0.8379, 0.0045, 0.0154], ["N", 0.6669, 0.1684, 0.0147], ["N", 0.8325, 0.4991, 0.0144], ["N", 0.0011, 0.8334, 0.0136], ["N", 0.0007, 0.335, 0.0152], ["Ga", 0.1661, 0.667, 0.058], ["Ga", 0.334, 0.9995, 0.0578], ["Ga", 0.1666, 0.1665, 0.0582], ["Ga", 0.3327, 0.4992, 0.0582], ["Ga", 0.4996, 0.8337, 0.0586], ["Ga", 0.5011, 0.3337, 0.0585], ["Ga", 0.6676, 0.6656, 0.0589], ["Ga", 0.8347, 0.001, 0.059], ["Ga", 0.666, 0.1668, 0.0585], ["Ga", 0.8328, 0.5, 0.0582], ["Ga", 1.0, 0.833, 0.0579], ["Ga", 0.0005, 0.3341, 0.0588], ["N", 0.0, 0.5, 0.073], ["N", 0.1667, 0.8333, 0.073], ["N", 0.0, 0.0, 0.073], ["N", 0.1667, 0.3333, 0.073], ["N", 0.3333, 0.6667, 0.073], ["N", 0.3333, 0.1667, 0.073], ["N", 0.5, 0.5, 0.073], ["N", 0.6667, 0.8333, 0.073], ["N", 0.5, 0.0, 0.073], ["N", 0.6667, 0.3333, 0.073], ["N", 0.8333, 0.6667, 0.073], ["N", 0.8333, 0.1667, 0.073], ["Ga", 0.0, 0.5, 0.1171], ["Ga", 0.1667, 0.8333, 0.1171], ["Ga", 0.0, 0.0, 0.1171], ["Ga", 0.1667, 0.3333, 0.1171], ["Ga", 0.3333, 0.6667, 0.1171], ["Ga", 0.3333, 0.1667, 0.1171], ["Ga", 0.5, 0.5, 0.1171], ["Ga", 0.6667, 0.8333, 0.1171], ["Ga", 0.5, 0.0, 0.1171], ["Ga", 0.6667, 0.3333, 0.1171], ["Ga", 0.8333, 0.6667, 0.1171], ["Ga", 0.8333, 0.1667, 0.1171], ["N", 0.1667, 0.6667, 0.1315], ["N", 0.3333, 1.0, 0.1315], ["N", 0.1667, 0.1667, 0.1315], ["N", 0.3333, 0.5, 0.1315], ["N", 0.5, 0.8333, 0.1315], ["N", 0.5, 0.3333, 0.1315], ["N", 0.6667, 0.6667, 0.1315], ["N", 0.8333, 1.0, 0.1315], ["N", 0.6667, 0.1667, 0.1315], ["N", 0.8333, 0.5, 0.1315], ["N", 0.0, 0.8333, 0.1315], ["N", 1.0, 0.3333, 0.1315], ["Ga", 0.1667, 0.6667, 0.1756], ["Ga", 0.3333, 1.0, 0.1756], ["Ga", 0.1667, 0.1667, 0.1756], ["Ga", 0.3333, 0.5, 0.1756], ["Ga", 0.5, 0.8333, 0.1756], ["Ga", 0.5, 0.3333, 0.1756], ["Ga", 0.6667, 0.6667, 0.1756], ["Ga", 0.8333, 1.0, 0.1756], ["Ga", 0.6667, 0.1667, 0.1756], ["Ga", 0.8333, 0.5, 0.1756], ["Ga", 0.0, 0.8333, 0.1756], ["Ga", 1.0, 0.3333, 0.1756], ["N", 0.0, 0.5, 0.19], ["N", 0.1667, 0.8333, 0.19], ["N", 0.0, 0.0, 0.19], ["N", 0.1667, 0.3333, 0.19], ["N", 0.3333, 0.6667, 0.19], ["N", 0.3333, 0.1667, 0.19], ["N", 0.5, 0.5, 0.19], ["N", 0.6667, 0.8333, 0.19], ["N", 0.5, 0.0, 0.19], ["N", 0.6667, 0.3333, 0.19], ["N", 0.8333, 0.6667, 0.19], ["N", 0.8333, 0.1667, 0.19], ["Ga", 0.0, 0.5, 0.2341], ["Ga", 0.1667, 0.8333, 0.2341], ["Ga", 0.0, 0.0, 0.2341], ["Ga", 0.1667, 0.3333, 0.2341], ["Ga", 0.3333, 0.6667, 0.2341], ["Ga", 0.3333, 0.1667, 0.2341], ["Ga", 0.5, 0.5, 0.2341], ["Ga", 0.6667, 0.8333, 0.2341], ["Ga", 0.5, 0.0, 0.2341], ["Ga", 0.6667, 0.3333, 0.2341], ["Ga", 0.8333, 0.6667, 0.2341], ["Ga", 0.8333, 0.1667, 0.2341], ["N", 0.1667, 0.6667, 0.2485], ["N", 0.3333, 1.0, 0.2485], ["N", 0.1667, 0.1667, 0.2485], ["N", 0.3333, 0.5, 0.2485], ["N", 0.5, 0.8333, 0.2485], ["N", 0.5, 0.3333, 0.2485], ["N", 0.6667, 0.6667, 0.2485], ["N", 0.8333, 1.0, 0.2485], ["N", 0.6667, 0.1667, 0.2485], ["N", 0.8333, 0.5, 0.2485], ["N", 0.0, 0.8333, 0.2485], ["N", 1.0, 0.3333, 0.2485], ["H", 0.3333, 1.0, 0.2715], ["H", 0.1667, 0.1667, 0.2715], ["H", 0.3333, 0.5, 0.2715], ["H", 0.5, 0.8333, 0.2715], ["H", 0.6667, 0.6667, 0.2715], ["H", 0.6667, 0.1667, 0.2715], ["H", 0.8333, 0.5, 0.2715], ["H", 0.0, 0.8333, 0.2715], ["H", 1.0, 0.3333, 0.2715], ["Hf", 0.7707, 0.9715, 0.8099], ["O", 0.0902, 0.5372, 0.7838], ["O", 0.8769, 0.1203, 0.8476], ["O", 0.164, 0.3135, 0.6726], ["O", 0.3021, 0.7915, 0.8932], ["Hf", 0.5941, 0.623, 0.7679], ["Hf", 0.2344, 0.3448, 0.8743], ["O", 0.0079, 0.6443, 0.9088], ["O", 0.1685, 0.8604, 0.7781], ["O", 0.2203, 0.1527, 0.7781], ["O", 0.4339, 0.2198, 0.8133], ["O", 0.8377, 0.88, 0.847], ["Nb", 0.492, 0.3028, 0.9299], ["O", 0.0806, 0.1727, 0.8985], ["O", 0.0645, 0.8901, 0.8324], ["O", 0.3391, 0.7515, 0.781], ["Nb", 0.9275, 0.3308, 0.7782], ["O", 0.6565, 0.1764, 0.8526], ["O", 0.9013, 0.1116, 0.7243], ["O", 0.0395, 0.94, 0.7345], ["O", 0.9377, 0.663, 0.7958], ["O", 0.7207, 0.3297, 0.7757], ["O", 0.6394, 0.3219, 0.6738], ["O", 0.5009, 0.5066, 0.9584], ["N", 0.1929, 0.1862, 0.8412], ["Hf", 0.4676, 0.6928, 0.7003], ["O", 0.3775, 0.5353, 0.7939], ["O", 0.5664, 0.9812, 0.8989], ["O", 0.9588, 0.4773, 0.9594], ["N", 0.5886, 0.8891, 0.8445], ["O", 0.5581, 0.8616, 0.7296], ["Hf", 0.4236, 0.8244, 0.9307], ["Nb", 0.1735, 0.6159, 0.8748], ["Hf", 0.0047, 0.3042, 0.7012], ["O", 0.3215, 0.9151, 0.8309], ["Hf", 0.0281, 0.8324, 0.9287], ["O", 0.1526, 0.8288, 0.6719], ["Nb", 0.9847, 0.149, 0.9364], ["O", 0.0674, 0.401, 0.8705], ["N", 0.8453, 0.6573, 0.9547], ["Hf", 0.4923, 0.6758, 0.8299], ["N", 0.336, 0.1679, 0.677], ["Hf", 0.1451, 0.6718, 0.6956], ["N", 0.795, 0.5714, 0.8562], ["N", 0.4476, 0.555, 0.7336], ["Hf", 0.7018, 0.8962, 0.8852], ["O", 0.3624, 0.3458, 0.9082], ["O", 0.6674, 0.3267, 0.9558], ["Hf", 0.2472, 0.0275, 0.8081], ["Hf", 0.1703, 0.717, 0.8076], ["Hf", 0.2538, 0.5408, 0.7605], ["N", 0.328, 0.6583, 0.9585], ["Hf", 0.3159, 0.4864, 0.9402], ["O", 0.8387, 0.1762, 0.6728], ["Nb", 0.8557, 0.2719, 0.8592], ["O", 0.5178, 0.4189, 0.78], ["O", 0.4325, 0.0557, 0.7775], ["N", 0.9258, 0.9632, 0.7855], ["O", 0.7038, 0.8236, 0.9647], ["N", 0.1362, 0.3163, 0.9558], ["Hf", 0.3328, 0.3323, 0.8081], ["O", 0.0674, 0.648, 0.8482], ["Hf", 0.3384, 0.363, 0.7061], ["O", 0.003, 0.0038, 0.9563], ["Nb", 0.5388, 0.2579, 0.7706], ["O", 0.9283, 0.3642, 0.7362], ["Nb", 0.8555, 0.5012, 0.9303], ["O", 0.7731, 0.6865, 0.7484], ["O", 0.8953, 0.3617, 0.8234], ["O", 0.1821, 0.1758, 0.7209], ["O", 0.1946, 0.4272, 0.7208], ["O", 0.8027, 0.1347, 0.7851], ["Nb", 0.969, 0.7596, 0.7547], ["O", 0.6506, 0.8424, 0.6768], ["N", 0.8163, 0.0937, 0.9086], ["O", 0.606, 0.7962, 0.7904], ["O", 0.2943, 0.6462, 0.8411], ["O", 0.1722, 0.8536, 0.9571], ["N", 0.5423, 0.0068, 0.9562], ["O", 0.3209, 0.6783, 0.6708], ["O", 0.6729, 0.6425, 0.814], ["Nb", 0.0343, 0.1095, 0.7598], ["N", 0.5359, 0.0284, 0.6749], ["Nb", 0.6828, 0.1405, 0.9287], ["O", 0.479, 0.282, 0.7296], ["Hf", 0.0404, 0.0172, 0.8634], ["O", 0.8353, 0.8338, 0.908], ["N", 0.0913, 0.3048, 0.7759], ["Nb", 0.5064, 0.1657, 0.6954], ["O", 0.5953, 0.1118, 0.7294], ["O", 0.3682, 0.1991, 0.9602], ["N", 0.0161, 0.6708, 0.7277], ["O", 0.5191, 0.1799, 0.9079], ["O", 0.1208, 0.9496, 0.8941], ["Hf", 0.6945, 0.0261, 0.7035], ["Hf", 0.491, 0.9905, 0.8578], ["O", 0.0209, 0.4858, 0.6748], ["Nb", 0.61, 0.5132, 0.8688], ["N", 0.6502, 0.4895, 0.9102], ["Hf", 0.6858, 0.6878, 0.9359], ["O", 0.2944, 0.7001, 0.7261], ["O", 0.8395, 0.1775, 0.9601], ["O", 0.4653, 0.5178, 0.6745], ["O", 0.5545, 0.7592, 0.9161], ["N", 0.4196, 0.4518, 0.8471], ["O", 0.2813, 0.5314, 0.8993], ["Hf", 0.4081, 0.9058, 0.7485], ["O", 0.61, 0.682, 0.8695], ["Nb", 0.8604, 0.7146, 0.8284], ["Nb", 0.1667, 0.0098, 0.6995], ["O", 0.3101, 0.9695, 0.7183], ["O", 0.0294, 0.9855, 0.6719], ["O", 0.8134, 0.338, 0.9034]]}, "definitions": "The barrier for holes is the channel's valence edge less the insulator's, and that for electrons is the insulator's conduction edge less the channel's. By our own rule, the glass's valence edge passes over one filled level for every 20 anions, which in oxides usually puts it 0.2 to 0.7 eV under the highest, and with nitrogen can put it further. Its conduction edge passes over up to as many empty levels that are spread over fewer than ten atoms.", "run_times": ["r²SCAN and HSE06 on the channel's crystal (4 atoms): 11 s on 16 vCPUs (Intel Xeon).", "melt, quench and vibrations of the glass with PET-MAD, 6 runs (105 atoms): 1,153 to 2,369 s each on 4 vCPUs (AMD EPYC, Intel Xeon).", "r²SCAN relaxation of the glass in the DFT code, 6 runs (105 atoms): 283 to 1,343 s each on 16 vCPUs (AMD EPYC, Intel Xeon).", "levels of the glass in the DFT code, once with HSE06 and twice with dielectric-dependent PBE0, 6 runs (105 atoms): 607 to 931 s each on 16 vCPUs (Intel Xeon).", "melt and quench of the insulator on the channel with PET-MAD, 10 runs (281 atoms): 701 to 1,917 s each on 16 vCPUs (AMD EPYC, Intel Xeon).", "r²SCAN relaxation of the stack in the DFT code, 10 runs (371 atoms): 555 to 1,282 s each on 16 vCPUs (AMD EPYC, Intel Xeon)."]}